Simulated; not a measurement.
{"material": "amorphous Zr₄₅Hf₃₄Y₂₁ oxynitride with 8% N", "nominal_atomic_percent": {"Hf": 12.05, "N": 5.17, "O": 59.4, "Y": 7.44, "Zr": 15.95}, "how_its_cells_were_made": "The learned potential PET-MAD-S 1.6 cooled 6 melts of about 100 atoms (starting temperature 4400 to 4500 K) at 96 to 290 K/ps, with its pressure corrected to DFT's, to 45% of their starting temperature, and then to 300 K in a few ps. VASP, in r²SCAN+rVV10 without spin, then relaxed each glass's atoms and volume at 0 K. Springs kept the hot anions from pairing. So fast a quench leaves more disorder than a real glass has, and the composition may really crystallise or unmix.", "cell": "Number 2 of 6. One cell's values scatter about the glass's.", "atoms_in_the_cell": {"Hf": 12, "N": 5, "O": 59, "Y": 7, "Zr": 16}, "structure": {"method": "A learned potential's quench, last relaxed in r²SCAN+rVV10 by our DFT code.", "cubic_cell_side_angstrom": 10.81, "positions_angstrom": {"Hf": [[4.94, 2.36, 3.69], [8.06, 1.8, 5.35], [8.06, 10.47, 7.77], [5.33, 9.61, 9.25], [7.51, 6.62, 1.98], [0.28, 0.15, 10.08], [0.66, 5.52, 3.38], [2.33, 7.96, 9.91], [0.15, 1.66, 7.1], [4.98, 5.96, 8.23], [8.98, 8.12, 4.6], [9.63, 2.98, 10.56]], "N": [[8.6, 8.69, 6.62], [0.23, 1.58, 0.79], [4.3, 1.58, 5.57], [5.92, 7.12, 6.78], [2.16, 10.0, 10.37]], "O": [[5.17, 10.4, 0.35], [9.75, 1.56, 9.09], [1.71, 8.09, 7.93], [9.91, 6.9, 8.27], [1.49, 5.25, 5.15], [10.62, 4.55, 0.56], [8.63, 2.3, 1.41], [5.77, 4.08, 7.22], [1.32, 1.99, 5.55], [0.84, 10.44, 6.49], [5.1, 2.24, 9.94], [3.35, 8.02, 1.13], [0.97, 3.73, 7.52], [5.55, 6.01, 1.7], [7.52, 3.02, 10.04], [6.79, 5.54, 9.14], [5.73, 2.55, 1.76], [7.38, 3.52, 4.45], [4.6, 4.18, 4.36], [7.07, 8.48, 9.13], [7.86, 4.7, 1.65], [3.09, 1.29, 1.01], [0.67, 7.63, 0.42], [3.28, 5.54, 7.18], [9.24, 0.52, 6.42], [4.17, 0.22, 8.46], [9.76, 5.01, 4.39], [9.3, 3.08, 6.61], [4.48, 7.04, 4.35], [7.62, 6.67, 3.97], [10.02, 7.05, 2.87], [7.14, 1.77, 7.28], [0.02, 7.57, 5.58], [6.09, 10.08, 7.2], [0.26, 3.57, 2.84], [1.66, 10.13, 2.8], [8.71, 7.04, 0.32], [1.83, 7.31, 3.36], [8.1, 5.42, 6.72], [9.7, 9.6, 3.43], [2.45, 4.97, 2.21], [2.23, 3.23, 10.49], [7.0, 9.11, 4.44], [6.86, 8.49, 1.7], [2.95, 2.28, 3.33], [7.17, 0.08, 9.6], [4.46, 10.39, 3.16], [3.42, 2.81, 7.98], [6.66, 0.99, 4.08], [9.42, 1.78, 3.88], [9.45, 4.47, 9.05], [1.39, 1.18, 8.69], [1.46, 6.06, 9.51], [9.74, 9.73, 8.94], [4.13, 5.11, 9.85], [4.29, 7.87, 9.16], [7.77, 0.07, 1.51], [3.49, 9.18, 5.74], [10.18, 9.87, 0.87]], "Y": [[10.34, 5.11, 6.56], [6.23, 5.37, 5.2], [2.47, 0.22, 4.89], [2.44, 7.23, 5.78], [8.23, 9.17, 0.06], [2.81, 3.54, 5.79], [5.84, 4.37, 0.18]], "Zr": [[8.92, 3.71, 3.07], [6.4, 10.13, 2.86], [7.88, 7.14, 7.83], [5.42, 8.75, 5.72], [2.36, 4.39, 8.89], [10.76, 8.82, 7.25], [10.31, 6.13, 10.21], [3.72, 6.55, 2.52], [6.6, 1.45, 0.26], [1.83, 2.92, 1.7], [5.05, 1.75, 7.37], [3.26, 10.15, 1.44], [0.44, 8.55, 2.23], [7.73, 3.78, 8.02], [3.12, 1.4, 9.79], [9.7, 0.69, 2.17]]}}, "density": {"method": "The volume that VASP's r²SCAN+rVV10 gave after the learned potential's quench.", "known_error": "It was 4% from the measured density (root mean square) in 45 oxide glasses and dense films.", "g_per_cm3": 6.88}, "thermal_conductivity": {"method": "Calculated by the harmonic theory of Allen and Feldman, in r²SCAN+rVV10 without spin, by our plane-wave PAW DFT code. That relaxed the cell's atoms again at its volume, to 0.003 eV/Å, and found its force constants by perturbation theory, at 500 eV and Γ. They were interpolated to 4×4×4 wavevectors, with the long-ranged forces of the Born charges. A mode's diffusivity sums its couplings to the others by the heat flux, and we gave that sum's delta function a Gaussian's standard deviation of 1.1 meV, which is four spacings of the lower half of the modes. The modes have Bose–Einstein statistics, and the structure is frozen at every temperature. Anharmonicity, the long free paths of sound waves, any electrons' heat and a film's interfaces are left out.", "known_error": "It usually reads low, and it failed its check on films. For about 55 bulk oxide glasses at room temperature, it gave a median 0.8 of the measured value, and 0.65 to 1.1 for eight in ten. About a quarter of those were measured as diffusivities, which we multiplied by our own heat capacities. For 19 oxide and nitride films the median was 0.8 too, but that range was 0.5 to 1.6, and it predicted the changes between one laboratory's films no better than assuming none. In–Zn and In–Ga–Zn oxides read 0.45 to 0.75, and no oxide of Hf or Zr could be checked. Other temperatures are nearly unchecked, and the cold values can be much lower still, as Si₃N₄'s was at 100 K.", "at_300_k_w_per_m_k": 0.889, "along_x_y_and_z_at_300_k_w_per_m_k": [0.912, 0.959, 0.795], "by_temperature_w_per_m_k": {"100 K": 0.435, "150 K": 0.613, "200 K": 0.74, "250 K": 0.828, "300 K": 0.889, "400 K": 0.963, "500 K": 1.0, "600 K": 1.03}}, "dielectric_response": {"method": "Perturbation theory in r²SCAN+rVV10 by our DFT code, on a shifted 2×2×2 mesh, with the ions' part from the harmonic modes at Γ. One soft mode can dominate that part in a cell.", "known_error": "These weren't themselves checked against measurements. In 356 oxide cells both constants were a median 2% above those of a method in VASP, whose static constant erred by about 25% against measured oxides. That one was 1.6 to 1.8 times too high for five of nine films with much La or Zr, and only 0.4 to 0.6 of the four highest measured constants, those of Nb₂O₅, SrTa₂O₆, LaLuO₃ and a bismuth borate.", "electronic_dielectric_constant": 4.73, "static_dielectric_constant": 24.5, "mean_born_charges_e": {"Hf": 4.93, "N": -3.22, "O": -2.59, "Y": 3.92, "Zr": 5.15}}, "notes_on_the_results": {"remarks": ["1 of the 6 melts showed Bragg peaks at first, and ended amorphous only when cooled again, faster."]}, "run_times": ["r²SCAN+rVV10 relaxation, perturbation theory with a field and Allen–Feldman sums in our DFT code (99 atoms): 690 s on 16 vCPUs (AMD EPYC)."]}